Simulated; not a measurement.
{"formula": "Ba2AuS3", "space_group": "Immm", "property": "optical response and colour of a metal", "method": {"name": "r²SCAN+rVV10", "program": "dft", "known_error": "In our tests on 21 metals, its reflectance near 633 nm missed the measured one by 4 percentage points in the median, but by 19 to 28 in copper, TiN and AuAl₂, and in an earlier test by 38 in VN."}, "notes": ["The spectrum is that of independent particles, without local fields or spin–orbit coupling. The free electrons' damping isn't calculated, but taken as 0.1 eV. The transitions between bands are smeared by 0.1 eV, and their lifetimes, which would smooth peaks and dips, are left out.", "A reflectance is a flat surface's at normal incidence, and the colour is that of its mirror reflection in daylight. They and ε are means over polarisations. The film is free-standing and has that mean ε, and the sunlight is AM1.5G. The sphere is far smaller than the wavelength, and a value for a range is a mean over photon energy. The dip is the lowest clear local minimum from 390 to 750 nm, and its place is only rough.", "The lowest plasmon is taken as the first energy at which ε₁ rises through zero with an ε₂ under 2, or under 5 if that zero is sharp. The strongest peak of energy loss can lie far higher."], "caution": "Some of these results are doubtful; see the notes after them.", "values": {"unscreened_plasma_energy_of_free_electrons_eV": 2.93, "least_unscreened_plasma_energy_over_polarisations_eV": 0.28, "polarisation_of_plasmon_and_onset": "along b", "lowest_plasmon_eV": 1.94, "interband_onset_eV": 1.77, "width_of_clear_window_above_plasmon_eV": 0.0, "reflectance_percent": {"450 nm": 21, "550 nm": 17, "633 nm": 20, "650 nm": 21}, "permittivity_at_633_nm": {"ε1": 5.0, "ε2": 0.93}, "dip_in_reflectance": {"wavelength_nm": 550, "reflectance_percent": 17}, "interband_ε2": {"0.5 eV": 0.0, "0.75 eV": 0.0, "1 eV": 0.0, "1.25 eV": 0.0, "1.5 eV": 0.05, "2 eV": 0.85, "3 eV": 2.9, "5 eV": 5.0}, "colour_CIELAB": {"L*": 49, "a*": 5, "b*": -5, "C*": 7}, "sunlight_absorbed_by_an_opaque_piece_percent": 69, "daylight_through_a_10_nm_film_percent": 83, "width_of_hyperbolic_range_eV": 1.42, "absorption_of_a_small_sphere_in_water_um2_per_um3": {"400 to 700 nm": 6.7, "700 to 1350 nm": 12}, "mean_interband_ε2_from_800_to_2500_nm": 0.01}, "structure": {"cell": {"a": 4.267, "b": 5.01, "c": 15.538}, "sites": [["Ba", "4i", 0, 0, 0.3554], ["Au", "2a", 0, 0, 0], ["S", "2d", 0.5, 0, 0.5], ["S", "4i", 0, 0, 0.1548]], "relaxed_in": "r²SCAN+rVV10", "starting_structure": "a guess, made by putting other elements into another crystal's structure, and relaxing or resizing it with learned potentials"}, "ground_state": {"method": "r²SCAN+rVV10", "program": "dft", "energy_above_hull_meV_per_atom": 0, "magnetic_order": "none"}, "notes_on_the_results": {"notes": ["The free electrons' plasma energy is 2.93 eV (0.3 along a, 5.0 along b and 0.4 along c). The plasmon is given for light polarised along b, where the crystal conducts best. With the transitions between bands, the lowest plasmon lies at 1.94 eV, where that polarisation's ε₁ rises through zero and ε₂, with the free electrons' part, is 1.8. By axis, the lowest plasmons are: none under 8 eV along a, 1.94 eV along b and none under 8 eV (a zero at 4.61 eV is too damped) along c.", "Up to 8 eV, the mean ε₂ of the transitions between bands has local peaks of 8.4 at 4.4 eV and 7.0 at 6.0 eV. For light polarised along b, the ε₂ of the transitions between bands first reaches 1 at 1.77 eV. It is over 1 at the plasmon, so no clear window, in which it would stay under 1, opens there.", "At 633 nm, depending on the polarisation, it reflects 16% along a, 18% along b and 26% along c, a contrast of 10 points.", "Between 0.5 and 5 eV, a small sphere of it in water absorbs with its most prominent peak at 1.57 eV, where its cross-section for each volume is 71 μm² per μm³ and ε is −3.5 + 0.79i for the polarisation that absorbs most. The sphere's plasmon needs ε₁ near −3.5 and a small ε₂.", "From 0.3 eV, the lowest energy that is looked at, to 1.72 eV the crystal is hyperbolic: ε₁ is negative for one polarisation and positive for another, and in both larger in size than ε₂. The loss matters least at 1.15 eV, where ε is 5.0 + 0.01i along a, −13 + 1.7i along b and 7.7 + 0.01i along c. Its upper end is set by the negative ε₁, and just beyond it ε is −1.2 + 1.2i along b.", "Its free electrons move almost only along one direction. Such a metal often opens a gap by a Peierls distortion, which needs a larger cell or less symmetry than the relaxation allows."]}, "run_times": {"this_property": ["r²SCAN+rVV10 single point with independent-particle optics (6 atoms, 392 k-points, 196-point k-mesh for the optics, 85 bands, k·p interpolation between the k-points): 43 s on 4 vCPUs (AMD EPYC)."]}}